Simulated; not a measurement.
{"formula": "NdTe2Se", "space_group": "Cmcm", "property": "Bader charges", "method": {"name": "r²SCAN+rVV10, with Bader's analysis of the density", "program": "our DFT code", "known_error": "In our tests on ten compounds of lanthanides with 4f in the core, our DFT code's charge on the lanthanide was 0.03 to 0.08 e higher than VASP's, and no other element's differed by more."}, "notes": ["A Bader charge is not an oxidation state: in a salt it's usually smaller, and in an alloy it also counts how the atoms share the space.", "Our own script averages the atoms' charges, and gives any maximum of the density on a bond between two like atoms of a non-metal or metalloid to those atoms.", "Electrons between the atoms, as in an electride, count as an atom's unless the density has a maximum there.", "The values leave out spin–orbit coupling.", "The remaining notes are on the crystal's structure and ground state.", "Nd is calculated as trivalent, with its 4f electrons held in the core, so their moment and levels are left out. Its PAW file is pslibrary's, regenerated with an added f projector that was set by agreement with VASP.", "The ground state's values with spin–orbit coupling are our DFT code's without it, plus the changes that VASP finds in r²SCAN, since our DFT code can't add it with our PAW files that hold 4f electrons in the core."], "caution": "The crystal's structure or ground state is in some doubt; see the notes after the results.", "values": {"mean_charges_e": {"Nd": 1.81, "Te": -0.27, "Se": -1.28}, "mean_basin_volumes_Å3": {"Nd": 19.9, "Te": 32.2, "Se": 31.8}}, "structure": {"cell": {"a": 4.235, "b": 25.397, "c": 4.321}, "sites": [["Nd", "4c", 0, 0.1777, 0.25], ["Te", "4c", 0, 0.5738, 0.25], ["Te", "4c", 0, 0.9261, 0.25], ["Se", "4c", 0, 0.2953, 0.25]], "relaxed_in": "r²SCAN+rVV10", "starting_structure": "a calculated one from the Materials Project"}, "ground_state": {"method": "r²SCAN+rVV10", "program": "our DFT code", "energy_above_hull_meV_per_atom": 5, "magnetic_order_without_4f_moments": "none"}, "notes_on_the_results": {"notes": ["The remaining notes are on the crystal's structure and ground state.", "The crystal lies 5 meV per atom above another structure of this formula, one from the Materials Project in space group Cmcm too, with much the same sites.", "The lower structure of this formula is probably the crystal itself, calculated on other k-points, so the energy above the hull may be only their error."]}, "run_times": {"this_property": ["Our DFT code, r²SCAN+rVV10 single point with Bader charges (8 atoms, 480 k-points): 11 s on 16 vCPUs (AMD EPYC)."]}}